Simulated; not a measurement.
{"formula": "C15H10ClFO3S", "space_group": "P-1", "property": "refractive index and optical absorption", "method": {"name": "r²SCAN+rVV10 by independent particles, moved to HSE06's gap, without excitons, local fields, phonons or spin–orbit coupling", "program": "dft", "known_error": "In our tests on three crystals of molecules or rare-gas atoms the refractive index was 6 to 9% too high, partly because their relaxed cells are denser than the measured ones."}, "notes": ["Local fields, which are strong in a molecule or a molecular ion, would lower the index most along its bonds, and can halve the birefringence, though they hardly changed a carbonate's.", "The onsets rest on HSE06's gap, which is too narrow in such crystals, and leave out excitons, which lower a real edge and so take back much of that error, or reverse it. In our two tests, that gap lay 0.3 and 0.4 eV above the measured edge of absorption.", "Coordinates of k are in the reciprocal axes of the conventional cell.", "The remaining notes are on the crystal's structure and ground state.", "In a crystal of molecules, the gap in r²SCAN+rVV10 was typically 35 to 45% narrower than by G₀W₀ in our tests."], "values": {"refractive_index_at_long_wavelengths": 1.81, "electronic_permittivity": 3.29, "refractive_index_at_589_nm": 1.87, "refractive_index_at_589_nm_by_polarisation": {"nearly perpendicular to the bc plane": 1.72, "at 20° from b": 1.83, "at 8° from c": 2.04}, "birefringence_at_long_wavelengths": 0.283, "birefringence_at_589_nm": 0.322, "abbe_number": 20, "onset_of_direct_absorption_at_1_per_μm_eV": 4.32, "onset_above_band_gap_eV": 0.11, "onset_of_direct_absorption_at_10_per_μm_eV": 4.42, "direct_absorption_at_589_nm_per_μm": 0, "efficiency_of_an_ideal_solar_cell_0.5_μm_thick_by_direct_absorption_percent": 0.0}, "structure": {"cell": {"a": 7.304, "b": 8.824, "c": 11.324, "alpha": 70.76, "beta": 79.05, "gamma": 69.35}, "sites": [["C", "2i", 0.0879, 0.3326, 0.3921], ["C", "2i", 0.1129, 0.3809, 0.2621], ["C", "2i", 0.1179, 0.1778, 0.9302], ["C", "2i", 0.1245, 0.1291, 0.8244], ["C", "2i", 0.1958, 0.3607, 0.4661], ["C", "2i", 0.2183, 0.0562, 0.0284], ["C", "2i", 0.2315, 0.9642, 0.8209], ["C", "2i", 0.2536, 0.4603, 0.2038], ["C", "2i", 0.3259, 0.8906, 0.0266], ["C", "2i", 0.3299, 0.9272, 0.2151], ["C", "2i", 0.3317, 0.4444, 0.4073], ["C", "2i", 0.3347, 0.8425, 0.9195], ["C", "2i", 0.3428, 0.9235, 0.3442], ["C", "2i", 0.3608, 0.4928, 0.2771], ["C", "2i", 0.3981, 0.8095, 0.1494], ["H", "2i", 0.0244, 0.3552, 0.209], ["H", "2i", 0.0375, 0.3046, 0.9357], ["H", "2i", 0.0446, 0.2182, 0.7454], ["H", "2i", 0.1737, 0.3202, 0.5673], ["H", "2i", 0.1948, 0.9611, 0.3901], ["H", "2i", 0.2805, 0.4952, 0.1024], ["H", "2i", 0.4147, 0.4708, 0.4631], ["H", "2i", 0.415, 1.0132, 0.3437], ["H", "2i", 0.4128, 0.7155, 0.914], ["H", "2i", 0.4248, 0.798, 0.3975], ["O", "2i", 0.2227, 0.0776, 0.1419], ["O", "2i", 0.3508, 0.418, 0.6964], ["O", "2i", 0.3645, 0.4582, 0.9024], ["S", "2i", 0.4639, 0.4013, 0.7941], ["Cl", "2i", 0.232, 0.9081, 0.6869], ["F", "2i", 0.0468, 0.7454, 0.5505]], "relaxed_in": "r²SCAN+rVV10", "starting_structure": "a measured one from the Crystallography Open Database"}, "ground_state": {"method": "r²SCAN+rVV10", "program": "dft", "energy_above_hull_meV_per_atom": 278, "magnetic_order": "none"}, "notes_on_the_results": {"notes": ["Every transition is moved up by 0.73 eV, which makes the least direct gap 4.25 eV, as in HSE06. The band gap in HSE06 is 4.21 eV, and without phonons nothing is absorbed between the two.", "The transition across r²SCAN+rVV10's least direct gap, at the zone-boundary point k = (0.5, 0.5, 0), is forbidden or nearly so: its Kane energy 2|p|²/m is under 0.01 eV. The first transition at that point whose mean Kane energy is 1 eV or more lies 0.32 eV higher.", "Some polarisation reaches 1 per μm at 4.27 eV, and at 4.53 eV all of them do, a spread of 0.27 eV. The first polarisation lies at 29° from c and the last at 32° from a, 89° apart.", "Up to 11 eV, the mean ε₂, smoothed by 0.1 eV, has peaks of 3.8 at 4.9 eV, 5.3 at 5.8 eV, 1.0 at 7.3 eV and 0.96 at 8.0 eV."]}, "run_times": {"this_property": ["HSE06 single point with band energies (62 atoms, 12 k-points, bands at 6 k-points): 40 s on 32 vCPUs (Intel Xeon).", "r²SCAN+rVV10 single point with independent-particle optics (62 atoms, 36 k-points, 261 bands, k·p interpolation between the k-points): 2.5 min on 16 vCPUs (Intel Xeon).", "r²SCAN+rVV10 single point with independent-particle optics (62 atoms, 36 k-points, 1 k-point for the optics, 95 empty bands): 53 s on 16 vCPUs (Intel Xeon).", "Together these used 75 vCPU-minutes."]}}